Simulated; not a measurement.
{"formula": "HfNi4Ru", "space_group": "F-43m", "property": "magnetic moments under pressure", "method": {"name": "r²SCAN, from cells of slightly less and more volume with the shape and atoms relaxed, at 0 K", "program": "dft", "known_error": "In our tests of r²SCAN on three strongly magnetic metals, the net moment's fall with pressure was within 12% of the measured one in two of them, but three times too small in YFe₂, and in 29 crystals whose d ln m/d ln V was 1 or more, another meta-GGA found no magnetic order in half, and typically differed by a factor of two in the rest."}, "notes": ["The values leave out spin–orbit coupling.", "The remaining notes are on the crystal's structure and ground state.", "The magnetic orders were compared without spin–orbit coupling, which is strong on Ru, and can change which is lowest.", "r²SCAN can give a metal moments that are too large, or that the real one lacks, and can choose the wrong order."], "structure": {"cell": {"a": 6.693}, "sites": [["Hf", "4a", 0, 0, 0], ["Ni", "16e", 0.624, 0.624, 0.624], ["Ru", "4c", 0.25, 0.25, 0.25]], "relaxed_in": "r²SCAN", "starting_structure": "a calculated one from the Alexandria database"}, "values": {"log_moment_slope_with_log_volume": 2.11, "hydrostatic_bulk_modulus_GPa": 215}, "ground_state": {"method": "r²SCAN", "program": "dft", "energy_above_hull_meV_per_atom": 65, "magnetic_order": "ferromagnetic"}, "notes_on_the_results": {"notes": ["With 2% less and more volume (steps of 0.02 in ln V), and the shape and atoms relaxed, in the same magnetic order, the pressure changes by +4.53 and −4.08 GPa, which is a bulk modulus of 215 GPa.", "The integral of the spin density's size, which is 0.64 μB per atom, changes by −3.93% when squeezed and by +4.50% when stretched, so d ln m/d ln V is 2.11. The net moment changes by −0.083 and +0.101 μB per formula unit."]}, "run_times": {"this_property": ["r²SCAN relaxation in a fixed cell, 3 runs (6 atoms, 11×11×11 k-mesh, spin-polarised): from 11 s (2 steps) to 23 s (3 steps) on 16 vCPUs (Intel Xeon), summing to 49 s."]}}